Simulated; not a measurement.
{"material": "amorphous SiO₂/largely crystalline HfO₂ with an oxide layer of 75% Pb and 25% V", "family": "dipole layers between amorphous silica and largely crystalline hafnia", "design": {"dopant": "Pb", "codopant": "V", "share": 25}, "added_cations_1e14_per_cm2": {"Pb": 5.44, "V": 1.81}, "method": "Learned potentials made this structure. NEP89 quenched the two films, and PET-MAD relaxed them, and then, with every mass set to 25 u, melted the middle of the stack at 5000 K, held it at 3200 K for 4.5 ps, cooled it to 1400 K in 9 ps and then to 100 K, and relaxed it. r²SCAN at 500 eV (PAW, Γ point, dipole correction) then relaxed it for up to 12 steps, towards 0.12 eV/Å. Atoms tagged 0 stayed where the potentials put them, and those tagged 2 moved as one body. The undoped stacks' and crystalline oxides' values were calculated beforehand in the DFT code, with the same PAW files. A threshold shift is the vacuum step of a blank, which is the same stack with a layer of HfO₂, less this stack's.", "check_against_measurements": "This method missed its check: for six elements, differences between mean shifts were 0.32 V off, where 0.25 was allowed and predicting no change gives 0.44. That supports a large change's direction, and not its size. The other quantities are unchecked. No measured shift was compared for Pb. No measured shift was compared for V.", "limits": "There is no silicon channel, gate metal or fixed charge, and the layer was put at the interface by hand. The potentials have no explicit long-range electrostatics. PET-MAD's energies favour large dipoles more than r²SCAN's do, so it probably exaggerates differences between layers. The slab's free faces can set its gap. The melt's height is fixed by an assumed volume for each oxide, which the added thickness mostly repeats.", "note": "This is one small glass. Its step scatters from glass to glass by 0.6 to 1.2 V, depending on the layer, so only the mean of many is a prediction. A state's shares are as the DFT code divides it among the atoms, and another division would give other shares.", "zero_of_the_shifts": "The blank only adds HfO₂ to HfO₂, which should shift nothing, yet its vacuum step lies 0.26 ± 0.05 V from that of the stack with no layer, for an unknown cause. So the zero of these shifts is unsure by about that much, and those from the blank were mostly more negative than the measured ones.", "threshold_shift_of_all_cells_V": {"mean": -0.784, "standard_error": 0.07, "cells": 127, "mean_from_the_stack_with_no_layer": -0.523}, "r2SCAN": {"vacuum_step_hafnia_less_silica_eV": -0.302, "slab_gap_eV": 2.428, "highest_filled_state_shares": {"O": 0.84, "Si": 0.0, "Hf": 0.04, "Pb": 0.11, "V": 0.0}, "lowest_empty_state_shares": {"O": 0.29, "Si": 0.0, "Hf": 0.02, "Pb": 0.02, "V": 0.66}, "threshold_shift_V": -1.317, "largest_force_left_eV_per_angstrom": 0.048, "dopants": {"Pb": {"effective_coordination_number": 4.52, "oxygen_bond_angstrom": 2.457, "share_of_its_oxygens_on_Si": 0.36, "share_of_its_oxygens_on_Hf": 0.64}, "V": {"effective_coordination_number": 3.91, "oxygen_bond_angstrom": 1.725, "share_of_its_oxygens_on_Si": 0.12, "share_of_its_oxygens_on_Hf": 0.62}}, "Si_O_Si_bridges": 43, "oxygens_on_one_Si": 10, "O_O_bonds": 0}, "structure_from_the_learned_potentials": {"cell_angstrom": [10.5, 10.5, 30.0], "elements": "O O O O O O Si Si O Si Si O Si Si O O O Si O O O O O Si O Si O O O O O O Si O O Si Si Si O Si O O O O Si O O O Si O O Si Si Si O Si O O O Si O Si O O O Si O O O Si O O O Hf O Hf O O Hf O O O O O Hf Hf O O O O O O Hf O Hf O O O O Hf O O O O O O Hf Hf Hf Hf O O Hf O O O Hf Hf O O O Hf O O O Hf Hf Hf O Hf O O O Hf Hf O O Hf O O O O O Hf O Pb Pb O O O O O Pb Pb V O O V Pb O Pb O O", "tags": "0100101101011100000011111000011001011101100101010000111000100011111111112112211222121222121121121111222111121211222221222121222221211211121121111111111111111111111", "positions_angstrom": [[6.141, 8.973, 7.545], [2.173, 3.081, 10.808], [9.391, 1.949, 9.305], [10.166, 5.298, 6.499], [0.852, 7.732, 10.156], [6.963, 2.756, 8.658], [8.349, 3.214, 9.403], [1.021, 8.204, 14.183], [1.742, 6.793, 5.727], [4.887, 8.769, 10.631], [8.683, 5.002, 7.105], [6.227, 0.731, 12.47], [4.627, 0.0, 16.143], [3.707, 9.764, 13.41], [5.403, 3.307, 6.7], [3.148, 7.397, 7.904], [1.824, 9.548, 8.228], [3.17, 6.574, 6.499], [3.683, 3.306, 8.678], [4.172, 9.455, 9.295], [6.456, 9.094, 11.067], [5.35, 2.956, 13.403], [8.605, 0.256, 11.354], [3.686, 3.272, 10.298], [4.66, 7.213, 10.344], [0.199, 6.823, 6.25], [8.494, 9.266, 6.821], [4.538, 7.1, 5.771], [6.724, 8.22, 5.25], [4.601, 2.084, 10.922], [10.486, 3.013, 12.264], [7.877, 6.436, 6.884], [0.592, 8.653, 8.815], [2.183, 3.648, 13.382], [10.077, 9.801, 9.299], [9.017, 0.401, 9.773], [0.349, 6.755, 11.369], [7.289, 10.071, 12.099], [7.638, 0.006, 9.06], [8.082, 5.343, 11.53], [2.285, 9.188, 13.848], [3.407, 5.007, 6.751], [8.854, 4.558, 8.679], [9.287, 6.356, 11.118], [5.357, 8.448, 6.188], [8.032, 5.076, 13.105], [4.016, 9.436, 6.53], [3.624, 0.874, 13.034], [8.147, 7.855, 6.039], [7.968, 3.675, 6.42], [6.979, 1.038, 6.712], [7.304, 10.127, 7.533], [4.949, 1.736, 12.473], [5.288, 5.762, 10.156], [8.577, 8.439, 15.993], [4.506, 4.257, 7.667], [0.11, 7.644, 7.652], [5.345, 5.358, 8.58], [8.853, 0.575, 15.558], [3.329, 9.028, 7.979], [9.567, 7.525, 5.271], [6.842, 2.643, 7.048], [8.151, 3.752, 10.923], [10.384, 9.364, 14.376], [4.111, 9.06, 12.028], [8.842, 9.537, 14.877], [4.322, 4.67, 10.863], [0.588, 7.441, 12.813], [6.746, 5.881, 10.814], [1.338, 3.864, 11.982], [7.875, 9.501, 13.517], [6.053, 10.306, 16.863], [10.248, 3.641, 24.748], [3.238, 4.008, 19.418], [10.286, 0.091, 21.02], [10.247, 10.331, 23.223], [4.997, 9.213, 22.935], [6.67, 5.452, 21.157], [4.999, 1.327, 20.618], [4.996, 6.491, 22.736], [4.998, 3.961, 22.926], [6.745, 3.642, 24.746], [4.302, 2.3, 18.651], [8.497, 9.216, 22.93], [2.668, 1.58, 17.51], [6.747, 5.08, 23.216], [10.249, 6.447, 24.688], [10.245, 1.198, 24.7], [2.815, 4.244, 17.199], [1.496, 9.211, 22.931], [0.014, 5.353, 17.242], [3.357, 5.334, 21.054], [1.496, 7.739, 24.32], [3.17, 7.87, 20.861], [3.266, 9.218, 19.335], [8.498, 3.966, 22.934], [6.763, 2.273, 19.902], [8.547, 5.239, 19.026], [4.764, 7.844, 18.864], [6.519, 9.085, 18.535], [5.004, 1.24, 22.739], [8.497, 6.493, 22.733], [3.244, 8.887, 24.75], [6.71, 0.166, 21.241], [1.883, 7.718, 18.579], [9.701, 3.12, 15.148], [5.039, 6.641, 20.601], [1.497, 2.492, 24.324], [8.415, 6.443, 20.597], [4.996, 7.74, 24.323], [1.782, 0.243, 18.942], [1.185, 5.372, 11.43], [10.249, 5.078, 23.217], [3.247, 6.444, 24.692], [1.501, 6.488, 22.734], [10.245, 8.888, 24.747], [3.247, 10.325, 23.222], [1.838, 6.121, 17.152], [6.746, 6.448, 24.691], [6.747, 8.889, 24.748], [8.498, 1.246, 22.739], [1.395, 1.437, 20.614], [1.499, 3.959, 22.93], [5.951, 4.885, 16.581], [3.248, 3.638, 24.747], [3.248, 5.077, 23.217], [8.496, 7.743, 24.318], [4.998, 2.494, 24.321], [3.249, 1.196, 24.691], [8.408, 1.094, 20.566], [1.493, 1.239, 22.742], [8.148, 10.261, 19.01], [4.122, 1.586, 15.962], [6.747, 10.331, 23.224], [10.228, 4.178, 19.112], [10.285, 5.262, 21.042], [9.318, 2.607, 17.745], [8.497, 2.493, 24.325], [3.25, 2.599, 20.9], [9.964, 2.534, 20.365], [6.751, 1.199, 24.699], [6.653, 7.304, 17.349], [5.059, 10.265, 19.34], [1.44, 6.762, 20.602], [4.667, 9.694, 14.712], [4.036, 4.159, 14.807], [10.258, 9.223, 18.581], [1.272, 7.221, 15.436], [4.881, 5.292, 18.989], [10.145, 7.7, 20.255], [3.917, 6.635, 16.546], [3.402, 10.089, 17.181], [8.223, 2.87, 13.238], [1.181, 1.56, 13.669], [5.285, 6.199, 17.422], [3.174, 0.052, 21.044], [1.005, 1.513, 16.31], [9.806, 1.928, 16.276], [6.43, 2.528, 17.688], [6.982, 7.8, 20.13], [8.5, 6.132, 16.198], [1.571, 5.283, 19.219], [1.577, 2.746, 18.944]]}, "structure_after_r2SCAN": {"cell_angstrom": [10.5, 10.5, 30.0], "elements": "O O O O O O Si Si O Si Si O Si Si O O O Si O O O O O Si O Si O O O O O O Si O O Si Si Si O Si O O O O Si O O O Si O O Si Si Si O Si O O O Si O Si O O O Si O O O Si O O O Hf O Hf O O Hf O O O O O Hf Hf O O O O O O Hf O Hf O O O O Hf O O O O O O Hf Hf Hf Hf O O Hf O O O Hf Hf O O O Hf O O O Hf Hf Hf O Hf O O O Hf Hf O O Hf O O O O O Hf O Pb Pb O O O O O Pb Pb V O O V Pb O Pb O O", "tags": "0100101101011100000011111000011001011101100101010000111000100011111111112112211222121222121121121111222111121211222221222121222221211211121121111111111111111111111", "positions_angstrom": [[6.141, 8.973, 7.545], [2.075, 3.293, 10.758], [9.391, 1.949, 9.305], [10.166, 5.298, 6.499], [0.862, 7.72, 10.124], [6.963, 2.756, 8.658], [8.345, 3.214, 9.4], [0.726, 8.411, 14.036], [1.742, 6.793, 5.727], [4.845, 8.754, 10.629], [8.683, 5.002, 7.105], [6.113, 0.744, 12.309], [4.271, 0.334, 15.91], [3.501, 9.83, 13.277], [5.403, 3.307, 6.7], [3.148, 7.397, 7.904], [1.824, 9.548, 8.228], [3.17, 6.574, 6.499], [3.683, 3.306, 8.678], [4.172, 9.455, 9.295], [6.412, 9.054, 11.05], [5.288, 2.948, 13.308], [8.563, 0.228, 11.35], [3.609, 3.347, 10.287], [4.588, 7.209, 10.334], [0.199, 6.823, 6.25], [8.494, 9.266, 6.821], [4.538, 7.1, 5.771], [6.724, 8.22, 5.25], [4.477, 2.11, 10.842], [10.39, 3.196, 12.258], [7.877, 6.436, 6.884], [0.592, 8.653, 8.815], [2.129, 3.634, 13.359], [10.077, 9.801, 9.299], [9.013, 0.398, 9.781], [0.261, 6.829, 11.351], [7.202, 10.084, 12.056], [7.638, 0.006, 9.06], [8.028, 5.365, 11.465], [2.038, 9.296, 13.635], [3.407, 5.007, 6.751], [8.854, 4.558, 8.679], [9.283, 6.273, 10.992], [5.357, 8.448, 6.188], [7.86, 5.15, 13.027], [4.016, 9.436, 6.53], [3.472, 0.916, 12.848], [8.147, 7.855, 6.039], [7.968, 3.675, 6.42], [6.979, 1.038, 6.712], [7.304, 10.127, 7.533], [4.835, 1.744, 12.375], [5.268, 5.786, 10.142], [8.388, 8.769, 16.096], [4.506, 4.257, 7.667], [0.11, 7.644, 7.652], [5.345, 5.358, 8.58], [8.566, 0.854, 15.364], [3.329, 9.028, 7.979], [9.567, 7.525, 5.271], [6.842, 2.643, 7.048], [8.055, 3.767, 10.887], [10.172, 9.606, 14.376], [4.028, 9.046, 11.992], [8.62, 9.756, 14.872], [4.327, 4.694, 10.868], [0.174, 7.733, 12.676], [6.744, 5.967, 10.714], [1.272, 3.994, 12.012], [7.683, 9.555, 13.518], [5.704, 10.773, 16.637], [9.829, 3.942, 24.408], [2.88, 4.285, 19.164], [9.88, 0.384, 20.684], [9.827, 10.632, 22.883], [4.577, 9.514, 22.596], [6.268, 5.748, 20.802], [4.602, 1.589, 20.292], [4.576, 6.792, 22.396], [4.578, 4.262, 22.586], [6.325, 3.943, 24.406], [3.919, 2.556, 18.373], [8.077, 9.517, 22.59], [2.263, 1.978, 17.204], [6.327, 5.381, 22.876], [9.83, 6.748, 24.348], [9.825, 1.499, 24.36], [2.488, 4.359, 16.911], [1.076, 9.512, 22.591], [-0.265, 5.392, 16.931], [2.959, 5.641, 20.746], [1.076, 8.04, 23.98], [2.769, 8.176, 20.515], [2.852, 9.524, 18.971], [8.078, 4.267, 22.594], [6.375, 2.575, 19.587], [8.205, 5.589, 18.605], [4.36, 8.11, 18.494], [6.151, 9.399, 18.209], [4.585, 1.541, 22.399], [8.077, 6.795, 22.394], [2.824, 9.188, 24.41], [6.316, 0.458, 20.896], [1.502, 7.97, 18.231], [8.93, 3.532, 15.184], [4.63, 6.949, 20.271], [1.077, 2.793, 23.985], [8.011, 6.737, 20.251], [4.576, 8.041, 23.983], [1.405, 0.594, 18.595], [1.219, 5.572, 11.665], [9.829, 5.379, 22.877], [2.828, 6.746, 24.352], [1.082, 6.789, 22.394], [9.825, 9.19, 24.407], [2.827, 10.626, 22.882], [1.501, 6.284, 16.88], [6.326, 6.749, 24.351], [6.327, 9.19, 24.409], [8.078, 1.547, 22.399], [0.989, 1.718, 20.305], [1.079, 4.26, 22.59], [5.722, 5.227, 16.418], [2.828, 3.94, 24.407], [2.828, 5.378, 22.877], [8.076, 8.045, 23.978], [4.579, 2.795, 23.981], [2.83, 1.498, 24.351], [8.02, 1.395, 20.242], [1.073, 1.54, 22.402], [7.773, 10.547, 18.695], [3.711, 1.882, 15.619], [6.327, 10.632, 22.884], [9.883, 4.439, 18.873], [9.864, 5.556, 20.697], [8.928, 2.717, 17.693], [8.078, 2.794, 23.985], [2.863, 2.893, 20.619], [9.598, 2.85, 20.165], [6.332, 1.5, 24.359], [6.184, 7.728, 16.913], [4.664, 10.5, 19.047], [1.046, 7.08, 20.264], [4.396, 9.838, 14.614], [3.906, 4.285, 14.676], [9.85, 9.533, 18.19], [0.938, 7.363, 15.221], [4.466, 5.603, 18.68], [9.737, 7.977, 19.884], [3.533, 6.78, 16.183], [3.028, 10.425, 16.894], [7.867, 2.928, 13.19], [1.004, 1.603, 13.534], [4.908, 6.554, 17.126], [2.762, 0.341, 20.703], [0.598, 2.017, 15.956], [9.366, 2.265, 16.131], [6.069, 2.828, 17.405], [6.587, 8.08, 19.766], [8.158, 6.245, 16.134], [1.22, 5.563, 18.928], [1.167, 3.071, 18.679]]}, "run_times": ["melt and quench of 2 cells with the learned potential PET-MAD, 64 runs (163 atoms): 3,244 to 5,828 s each on 4 vCPUs (AMD EPYC, Intel Xeon).", "r²SCAN relaxation, 127 runs (163 atoms): 108 to 819 s each on 16 vCPUs (AMD EPYC, Intel Xeon).", "HSE06 single point, 4 runs (163 atoms): 756 to 891 s each on 16 vCPUs (AMD EPYC)."]}